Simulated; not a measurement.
{"formula": "Ta4Pd3Te16", "space_group": "C2/m", "property": "one free layer's structure and bands, and the energy to peel it off the crystal", "method": {"name": "r²SCAN+rVV10", "program": "dft", "known_error": "In our tests its exfoliation energies lay within the wide scatter of measurements for three crystals and 35% under the one measurement for a fourth, and of gapless layers only graphene has been compared, whose work function it put 0.3 eV too low."}, "notes": ["The layer's values leave out spin–orbit coupling.", "The shortest contact between the crystal's layers is Te–Te.", "The layer was relaxed with about 14 Å of vacuum between its images, keeping its symmetry, and wasn't tested for distortions or unstable vibrations. Its cell is converged to about 0.3% by its stress, with any steps made between relaxations in fixed cells.", "The space group and the ground state are the bulk crystal's, as are the sizes of the errors in the later notes, though their warnings about the method hold for the layer too."], "structure": {"free_layer": {"layer_group_in_its_standard_setting": "c2/m11", "cell": {"a": 3.759, "b": 24.861, "gamma": 94.34}, "columns": ["element", "x", "y", "height_Å"], "atoms": [["Pd", 0.1582, 0.3163, -0.103], ["Pd", 0.0, 0.0, 0.0], ["Pd", 0.8418, 0.6837, 0.103], ["Ta", 0.2908, 0.5815, -0.064], ["Ta", 0.5771, 0.1542, -0.029], ["Ta", 0.4229, 0.8458, 0.029], ["Ta", 0.7093, 0.4185, 0.064], ["Te", 0.9194, 0.8389, -2.118], ["Te", 0.8056, 0.6111, -1.95], ["Te", 0.6738, 0.3477, -1.924], ["Te", 0.0463, 0.0926, -1.512], ["Te", 0.1081, 0.2162, -1.507], ["Te", 0.2396, 0.4793, -1.465], ["Te", 0.4744, 0.9488, -1.424], ["Te", 0.3705, 0.7409, -1.264], ["Te", 0.6295, 0.2591, 1.264], ["Te", 0.5256, 0.0512, 1.424], ["Te", 0.7604, 0.5207, 1.465], ["Te", 0.8919, 0.7838, 1.507], ["Te", 0.9537, 0.9074, 1.512], ["Te", 0.3262, 0.6523, 1.924], ["Te", 0.1944, 0.3889, 1.95], ["Te", 0.0806, 0.1611, 2.118]], "relaxed_in": "r²SCAN+rVV10"}, "bulk_crystal": {"cell": {"a": 21.53, "b": 3.769, "c": 17.814, "beta": 119.92}, "sites": [["Pd", "2a", 0, 0, 0], ["Pd", "4i", 0.1698, 0, 0.6938], ["Ta", "4i", 0.2918, 0, 0.4173], ["Ta", "4i", 0.4172, 0, 0.1496], ["Te", "4i", 0.0193, 0, 0.2657], ["Te", "4i", 0.0998, 0, 0.5167], ["Te", "4i", 0.1228, 0, 0.9858], ["Te", "4i", 0.1881, 0, 0.8678], ["Te", "4i", 0.2249, 0, 0.2457], ["Te", "4i", 0.3097, 0, 0.5912], ["Te", "4i", 0.4255, 0, 0.3174], ["Te", "4i", 0.4584, 0, 0.8774]], "relaxed_in": "r²SCAN+rVV10", "starting_structure": "a measured one from the Crystallography Open Database"}}, "values": {"exfoliation_energy_meV_per_Å2": 23.4, "exfoliation_energy_meV_per_atom": 96, "layer_band_gap_eV": 0.0, "layer_states_at_fermi_level_per_eV_per_atom": 0.46, "layer_work_function_eV": 4.8, "layer_magnetic_order": "none", "layer_thickness_between_outermost_nuclei_Å": 4.24, "layer_strain_when_freed_percent": {"least": -0.8, "greatest": -0.3}, "layer_spacing_in_the_crystal_Å": 6.65, "shortest_contact_between_layers_Å": 3.77}, "ground_state": {"method": "r²SCAN+rVV10", "program": "dft", "energy_above_hull_meV_per_atom": 0, "magnetic_order": "none"}, "run_times": {"this_property": ["r²SCAN+rVV10 single point, 15 runs (23 atoms): from 44 s (45 k-points, cell with vacuum) to 2.7 min (450 k-points) on 16 vCPUs (AMD EPYC), summing to 33 min.", "r²SCAN+rVV10 relaxation in a fixed cell, 5 runs (23 atoms, 45 k-points, cell with vacuum): from 1.8 min to 2.3 min (both of those: 7 steps) on 16 vCPUs (AMD EPYC), summing to 11 min.", "r²SCAN+rVV10 single point with band energies (23 atoms, 45 k-points, bands at 58 k-points, cell with vacuum): 1.9 min on 16 vCPUs (AMD EPYC).", "Together these used 12 vCPU-hours."]}}